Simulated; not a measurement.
{"title": "Cl₂ breaking the Si–Ge back bond of (*Ge)(*Si)(*SiCl)SiCl, on Si(100)-(2×1), with one Cl on each dimer atom", "sort": "cleavage of a back bond", "process": "chemical etching, by neutral molecules or atoms in a vacuum, with no ions, light or solvent", "equation": "(*Ge)(*Si)(*SiCl)SiCl + Cl₂(g) → (*Si)(*SiCl)SiCl₂ + *GeCl", "notation": "A star marks an atom that is bound to the rest of the solid, a dot a dangling bond, and (g) one molecule or atom in the gas.", "surface": "Si(100)-(2×1), with one Cl on each dimer atom. Ge took the place of one of the Si atoms that bind the reacting atom to the solid.", "molecules": ["Cl₂, chlorine"], "series": [{"series": "A molecule breaks one of a surface atom's bonds (the proton's relay: none; the surface: Si(100)-(2×1), with one Cl on each dimer atom; the site: 1; the bond: to *Ge (a back bond); the atom's end groups: Cl; the atom's bonds to the solid: 3; the atom's replaced neighbours: 1 Ge)", "what_changes": "the etchant", "here": "Cl₂"}, {"series": "A molecule breaks one of a surface atom's bonds (the etchant: Cl₂; the proton's relay: none; the surface: Si(100)-(2×1), with one Cl on each dimer atom; the site: 1; the atom's end groups: Cl; the atom's bonds to the solid: 3; the atom's replaced neighbours: 1 Ge; the kind of bond: one to the solid)", "what_changes": "the bond", "here": "to *Ge (a back bond)"}, {"series": "A molecule breaks one of a surface atom's bonds (the etchant: Cl₂; the proton's relay: none; the surface: Si(100)-(2×1), with one Cl on each dimer atom; the site: 1; the atom's end groups: Cl; the atom's bonds to the solid: 3; the kind of bond: one to the solid)", "what_changes": "the atom's replaced neighbours, and where an atom has unlike bonds the one that breaks", "here": "1 Ge, bond to *Ge (a back bond)"}, {"series": "A molecule breaks one of a surface atom's bonds (the etchant: Cl₂; the proton's relay: none; the surface: Si(100)-(2×1), with one Cl on each dimer atom; the site: 1; the atom's end groups at first: Cl; the atom's replaced neighbours: 1 Ge; the kind of bond: one to the solid; the earlier steps' gas: Cl₂)", "what_changes": "the number of earlier steps on that atom, and where an atom has unlike bonds the one that breaks", "here": "0, (*Ge)(*Si)(*SiCl)SiCl, bond to *Ge (a back bond)"}, {"series": "A molecule breaks one of a surface atom's bonds (the etchant: X₂; the proton's relay: none; the surface: Si(100)-(2×1), with one X on each dimer atom; the site: 1; the bond: to *Ge (a back bond); the atom's end groups: X; the atom's bonds to the solid: 3; the atom's replaced neighbours: 1 Ge)", "what_changes": "the halogen X", "here": "Cl"}], "method": {"slab": "The slab was cut from the bulk crystal, with 7 atomic layers and an H-capped back. The lowest 2 layers and their H are held. For this record DFT relaxed all but the 32 held atoms of the slab's 80 (GeSi₅₅H₁₆Cl₈), in a periodic cell of 10.87 by 10.87 Å at 90° (1.18 nm²) that is 27.5 Å high. The cell's sides and the held atoms' places were set beforehand, with our DFT code, another plane-wave PAW code.", "dft": "Plane-wave PAW DFT in VASP 6.6.1, with a cutoff of 500 eV, a 2×2 mesh of k-points shifted from Γ by 0.5 and 0.5 of a step, Gaussian smearing of 0.01 eV and a dipole correction. Each gas is one molecule in a box, at the same cutoff. The PAW datasets are VASP's Cl_h, Ge_d, H_GW and Si, whose projectors are applied in real space on slabs. Structures were converged on r²SCAN+rVV10's own forces, to 0.03 eV/Å unless a doubt says otherwise, by our optimiser, in which a learned potential only chooses the next point. Each energy is then a single point from a fresh start, with its total moment held at a whole number. Where a closed shell on a slab had orbitals that polarise easily, or a narrow gap, a start with opposed moments was tried too, and a triplet if that won, if the gap was narrow or, in r²SCAN+rVV10, if one atom had filled and empty levels close together. A molecule with a small gap was tried at other total moments. Other methods began from r²SCAN+rVV10's moments, and on a slab kept an open shell's total. The lowest state is given, and that search can miss a lower one. The values in HSE06-D3(BJ), rev-vdW-DF2 and RPBE are such single points on r²SCAN+rVV10's structures, and not those methods' own minima or saddles. RPBE has no dispersion term, so can put a state that dispersion binds, as it does a large adsorbed molecule, far too high. Short launches in RPBE start each run, seed its spins, and print the charges of r²SCAN+rVV10's orbitals, which they then hold still. Their energies and forces, of which VASP can warn, aren't used. HSE06's exact exchange is on VASP's coarser grid (PRECFOCK = Fast), which by an estimate puts about 1% of such cases off by 0.02 to 0.05 eV, or over 10% of a small value.", "search": "Paths were searched with the potential PET-MAD (PET-MAD-S 1.6, learned from r²SCAN without spin), with D3(BJ) added. From 1 choice of reacting atoms it relaxed 112 poses with the bonds half made, tried to climb from 17 of them to saddles, and drove the bonds from 26 other starts, and found 13 paths, repeats included. 3 of the lowest paths were then tried in DFT. A path, or another reaction altogether, may exist. Beside those counts, a second search from 35 new starts, with another learned potential, offered DFT no further path. Paths that begin after some other reaction were refused. That was so for 15 of the first search's tries, so another reaction may come first. Products with no other broken bond were also sought from every side of the bond. In a further try DFT started again from 1 saddle of earlier searches, with the product at any like bond now counting. Of 1 start, none gave the step's new bonds with no other change, and 1 took the etchant to another atom or bond.", "zero_point_terms": "They are harmonic, from the vibrations of 10 atoms at and around the reacting bonds, with all the others held. DFT's are from central differences of 0.03 Å, which soften the turning of an X–H, so that a free H₂'s or HF's reads up to about 200i cm⁻¹. "}, "known_errors": ["Where 17 saddles from the same search were set against experiments, mostly for small molecules on silicon and metals, r²SCAN+rVV10's energy from the gas was off by 0.38 eV on average (70% of their mean size), and too low in 16. Against seven measured activation energies of eliminations from silanes, halodisilanes and germanes in the gas, r²SCAN+rVV10 with zero-point terms was off by 0.18 eV on average (8%), and missed our mark on the changes between like reactions (0.28 eV off, or about 100% of their mean size). On those molecules ωB97M-V (7%) and CCSD(T) (5%) met our marks. The highest step of one atom's removal didn't predict the measured activation energies of eight whole etches of Si and SiO₂, and missed our mark. Three of those, all by halogens or their atoms, had a stage for which no path to a stable product was found, and the other five were off by 0.8 eV on average (about 80%). These checks, and any counts of repeated searches, are from calculations in our DFT code, another code. The quickest 26 of 28 steps that were searched afresh in both codes had the same sort of outcome, though in one a search found only a part of the path. Their r²SCAN+rVV10 barriers and other energies differed by a mean 0.018 eV (under 2%), and by at most 0.05 eV but for two reaction energies (0.13 and 0.28 eV), whose searches probably found different products. The other 2 weren't compared.", "In a random 44 steps with a whole barrier, a harder search from another seed moved that by a mean 0.04 eV (3%), and lowered no highest saddle by over 0.05 eV, but in two it found only a barrier 0.3 or 0.5 eV (5 or 48%) higher. Of eight with a partial or stray path, it lowered one by 1.05 eV (75% of those barriers' mean). Of 11 with no barrier, it gave a saddle in one. ", "Energies are electronic ones, extrapolated to no smearing, with no zero-point, thermal or entropy terms and no spin–orbit coupling. They hold for this slab and coverage, and the slab's size wasn't varied for this case."], "doubts": ["In this step both of the molecule's halves form new bonds. A step in which one atom is taken and the rest escapes as a radical wasn't searched, and may be easier."], "reacting_bonds": {"mechanism_searched": "The reacting Si atom gains Cl, and the Ge atom from which it parts gains Cl.", "where_the_product's_search_began": "directly", "bonds_to_form": ["Si49–Cl81", "Ge48–Cl82"], "bonds_to_break": ["Cl81–Cl82", "Si49–Ge48"]}, "outcome": "No path for this step was found, so the barrier is unknown. The search ended thus: “The etchant had already reacted where the path began.” The product is the lowest that a separate search with the potential found, relaxed by DFT.", "values": [{"quantity": "barrier", "definition": "No path was found.", "eV": null}, {"quantity": "adsorption energy", "definition": "The energy of the adsorbed complex less that of the reactants apart. It's negative where the gas binds, before it reacts. Only places near the reacting sites were searched.", "eV": {"r²SCAN+rVV10": -0.19, "HSE06-D3(BJ)": -0.19, "rev-vdW-DF2": -0.17, "RPBE": 0.11}, "agreement": "The slab's 3 methods with dispersion agree on the sign, and span 0.02 eV, or 11% of r²SCAN+rVV10's value. RPBE, without dispersion, has the opposite sign to r²SCAN+rVV10.", "zero_point_term_to_add_eV": {"r²SCAN+rVV10": 0.01}}, {"quantity": "reaction energy", "definition": "The energy of the surface after the step less that of the reactants apart. It's negative where the step releases energy.", "eV": {"r²SCAN+rVV10": -1.37, "HSE06-D3(BJ)": -1.23, "rev-vdW-DF2": -1.31, "RPBE": 0.12}, "agreement": "The slab's 3 methods with dispersion agree on the sign, and span 0.14 eV, or 10% of r²SCAN+rVV10's value. RPBE, without dispersion, has the opposite sign to r²SCAN+rVV10.", "zero_point_term_to_add_eV": {"r²SCAN+rVV10": 0.03}}], "states": {"about": "All of these are r²SCAN+rVV10's, unless a key names another method. An atom's number is its place in the cell, and a bonded neighbour is any atom within about 1.3 times the sum of the covalent radii, which at a saddle can be a mere contact. Energies count from the surface before the step, with any arriving gas far away. A slab's gap and edges are those of the whole thin slab at its k-points, surface states and underside included, so they aren't the material's own. Those points omit Γ, so they can overstate even the slab's gap, and serve only to compare states. Where a molecule has no bound empty level, its LUMO is a state of its box. The dipole is the whole cell's, and is positive where its positive end is on top. Bader's charges are left out where their basins were doubtful, and on a slab with covalent bonds between like atoms, where their signs can mislead. Hirshfeld's are on another scale, and are usually several times smaller. ", "in_order": [{"state": "the surface before the step", "is": "a minimum", "lengths_Å": {"Si49–Ge48": 2.39}, "bonded_neighbours_Å": {"Ge48": "Si49 2.39, Si56 2.39, Si36 2.40, Si33 2.40", "Si49": "Cl73 2.06, Si41 2.35, Si52 2.42, Ge48 2.39"}, "hirshfeld_charges_e": {"Ge48": -0.03, "Si49": 0.1}, "gap_eV": {"r²SCAN+rVV10": 1.51, "HSE06-D3(BJ)": 1.95}, "band_edges_from_the_vacuum_eV": {"r²SCAN+rVV10": {"highest_filled": -6.18, "lowest_empty": -4.68}, "HSE06-D3(BJ)": {"highest_filled": -6.48, "lowest_empty": -4.53}}, "dipole_e_Å": -0.64}, {"state": "the arriving gas", "is": "a molecule of Cl₂", "lengths_Å": {"Cl81–Cl82": 1.99}, "bonded_neighbours_Å": {"Cl81": "Cl82 1.99", "Cl82": "Cl81 1.99"}, "hirshfeld_charges_e": {"Cl81": 0.0, "Cl82": 0.0}, "homo_lumo_gap_eV": {"r²SCAN+rVV10": 3.5, "HSE06-D3(BJ)": 4.8}}, {"state": "the adsorbed complex", "is": "a minimum off the path, the lowest that was found with the gas whole, which may lie at another site", "energy_eV": -0.19, "lengths_Å": {"Cl81–Cl82": 1.99, "Cl82–Cl78": 3.46, "Cl82–Cl77": 3.53}, "bonded_neighbours_Å": {"Cl77": "Si53 2.06", "Cl78": "Si54 2.06", "Cl81": "Cl82 1.99", "Cl82": "Cl81 1.99"}, "hirshfeld_charges_e": {"Cl77": -0.09, "Cl78": -0.09, "Cl81": 0.0, "Cl82": 0.0}, "gap_eV": {"r²SCAN+rVV10": 1.51, "HSE06-D3(BJ)": 1.95}, "dipole_e_Å": -0.65}, {"state": "the surface after the step", "is": "a minimum", "energy_eV": -1.37, "lengths_Å": {"Si49–Cl81": 2.08, "Ge48–Cl82": 2.26, "Cl81–Cl82": 3.07, "Si49–Ge48": 3.79}, "bonded_neighbours_Å": {"Ge48": "Cl82 2.26, Si33 2.36, Si56 2.40, Si36 2.46", "Si49": "Cl73 2.06, Cl81 2.08, Si52 2.33, Si41 2.51", "Cl81": "Si49 2.08", "Cl82": "Ge48 2.26"}, "hirshfeld_charges_e": {"Ge48": 0.09, "Si49": 0.18, "Cl81": -0.07, "Cl82": -0.08}, "gap_eV": {"r²SCAN+rVV10": 1.6, "HSE06-D3(BJ)": 2.05}, "band_edges_from_the_vacuum_eV": {"r²SCAN+rVV10": {"highest_filled": -6.25, "lowest_empty": -4.64}, "HSE06-D3(BJ)": {"highest_filled": -6.58, "lowest_empty": -4.53}}, "dipole_e_Å": -0.66}]}, "structures": {"about": "Positions in Å of the reacting groups and the atoms that hold them, with the vacuum along +z. The minima and saddles are r²SCAN+rVV10's. The slab is periodic in its plane, so two bonded atoms may be printed a cell apart.", "the surface before the step": "Si33 -0.02 5.46 12.45; Si36 2.73 2.71 12.23; Si41 4.15 6.73 13.72; Ge48 1.41 4.02 13.75; Si49 3.25 4.94 14.96; Si52 4.94 3.22 14.93; Si56 0.49 2.18 14.96; Cl73 2.77 5.42 16.90", "the surface after the step": "Si33 -0.17 5.45 12.27; Si36 2.76 2.83 12.35; Si41 4.20 6.57 13.97; Ge48 1.07 4.01 13.67; Si49 4.13 4.80 15.75; Si52 5.37 2.99 14.95; Si56 0.39 2.12 14.98; Cl73 5.20 5.54 17.35; Cl81 2.70 3.72 16.81; Cl82 1.28 5.79 15.05"}, "run_times": ["search for the step's paths with the learned potential PET-MAD and D3(BJ), 2 runs (82 atoms): 1,159 to 4,746 s each on 16 vCPUs (AMD EPYC, Intel Xeon).", "starts for a second search with the learned potential PET-MAD and D3(BJ), 2 runs (82 atoms): 191 to 331 s each on 8 vCPUs (AMD EPYC).", "searches for saddles and their ends with a learned potential, and not DFT, 2 runs (82 atoms): 123 to 387 s each on one shared H100.", "search for the lowest product with the learned potential PET-MAD and D3(BJ) (82 atoms): 263 s on 16 vCPUs (AMD EPYC).", "single points of a molecule or a capped cluster in HSE06-D3(BJ), ωB97M-V, r²SCAN+rVV10, in a triple-zeta basis, in PySCF, 4 runs (23 to 25 atoms): 215 to 564 s each on 16 vCPUs (AMD EPYC, Intel Xeon).", "single points of a molecule or a capped cluster in HSE06-D3(BJ), ωB97M-V, r²SCAN+rVV10, in a triple-zeta basis, in PySCF (2 atoms): 11 s on 8 vCPUs (Intel Xeon).", "search for open lines to the bond with the learned potential PET-MAD and D3(BJ) (82 atoms): 318 s on 16 vCPUs (Intel Xeon).", "search for an intact product with the learned potential PET-MAD and D3(BJ) (82 atoms): 218 s on 16 vCPUs (Intel Xeon)."]}